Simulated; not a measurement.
{"formula": "LaAg8Te6", "space_group": "R-3", "property": "plasma frequency and Fermi velocity", "method": {"name": "r²SCAN+rVV10", "program": "The DFT code and BoltzTraP2 26.3.1", "known_error": "In our tests on 28 metals, its plasma frequencies missed the measured ones by 13% in the median and were mostly too high, most of all in the magnets Fe and FeSn, at 1.7 and 2.6 times the measured."}, "notes": ["BoltzTraP2 interpolated the bands from 112 irreducible k-points. The sums over the Fermi surface are at 300 K, without spin–orbit coupling. The plasma frequency is Drude's, unscreened. All electrons are taken to have one mean free path λ, which isn't calculated. Correlations that make electrons heavier are left out."], "structure": {"cell": {"a": 7.714, "c": 22.88}, "sites": [["Ag", "6c", 0, 0, 0.4351], ["Ag", "18f", 0.0286, 0.256, 0.138], ["La", "3a", 0, 0, 0], ["Te", "18f", 0.0029, 0.2988, 0.2602]], "relaxed_in": "r²SCAN+rVV10", "starting_structure": "a calculated one from the Alexandria database"}, "values": {"plasma_frequency_eV": 1.86, "rms_fermi_velocity_1e5_m_per_s": 3.06, "resistivity_times_mean_free_path_1e-16_ohm_m2": 47.7, "lowest_plasma_frequency_eV": 1.51, "highest_plasma_frequency_eV": 2.01, "resistivity_times_mean_free_path_along_best_axis_1e-16_ohm_m2": 42.3, "resistivity_times_mean_free_path_along_worst_axis_1e-16_ohm_m2": 63.8}, "ground_state": {"method": "r²SCAN+rVV10", "program": "dft", "energy_above_hull_meV_per_atom": 44, "magnetic_order": "none"}, "notes_on_the_results": {"notes": ["The plasma frequency is 2.01 eV in the ab plane and 1.51 along c, with a root mean square of 1.86. On their own k-mesh, these sums have 0.37 states per eV and atom at the Fermi level.", "The resistivity times λ is 42.3 × 10⁻¹⁶ Ω m² in the ab plane and 63.8 along c, with a harmonic mean of 47.7.", "The remaining notes are on the crystal's structure and ground state.", "The ground state's Fermi level lies about 0.5 eV below a gap of about 1.1 eV, with 1 hole between them for every 15 atoms."]}, "run_times": {"this_property": ["r²SCAN+rVV10 single point with band energies, 3 runs (15 atoms, 5×5×5 k-mesh): from 14 s (bands at 36 k-points) to 32 s (bands at 320 k-points) on 16 vCPUs (AMD EPYC), summing to 60 s.", "BoltzTraP2, band interpolation and Boltzmann transport, 2 runs (15 atoms, 5 bands): 3 s (36 irreducible k-points) and 3 s (112 irreducible k-points) on 4 vCPUs (AMD EPYC).", "Together these used 16 vCPU-minutes."]}}